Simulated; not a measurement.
{"formula": "BaBO2(OH)", "space_group": "P2_1/c", "property": "relaxed structure and formation energy", "method": {"name": "r²SCAN", "program": "dft", "known_error": "On oxides and halides in our tests, it missed measured formation enthalpies by 0.07 eV per atom and volumes by 1% on average. Its competing phases and elements may have used any of our builds. Put on one zero, their energies agreed within 0.13 meV per atom in nine of ten, but about one magnetic run in fifty ended in another state."}, "notes": ["A learned potential took the relaxation's first steps, and DFT finished it. No distortion of lower symmetry was looked for, except any that an order of spins or orbitals brings, so the crystal may be unstable against one.", "The hull is built from a list of measured and predicted phases of these elements, in the same method. Most of those were relaxed by a learned potential and then loosely by DFT, which in a few left the potential's cell as it was.", "A label such as O1 counts that element's sites, in the structure's order.", "The formation energy is relative to bcc Ba, H₂ molecules, α-rhombohedral B and O₂ molecules.", "The gap in r²SCAN is typically 20 to 30% too narrow, by our tests."], "structure": {"cell": {"a": 4.196, "b": 10.168, "c": 8.628, "beta": 115.76}, "sites": [["Ba", "4e", 0.0584, 0.0138, 0.2692], ["H", "4e", 0.1782, 0.7358, 0.6063], ["B", "4e", 0.3035, 0.2485, 0.6045], ["O", "4e", 0.009, 0.1781, 0.9819], ["O", "4e", 0.3139, 0.1165, 0.5865], ["O", "4e", 0.461, 0.678, 0.2643]], "relaxed_in": "r²SCAN", "before_relaxation": {"source": "a guess, made by putting other elements into another crystal's structure, and relaxing or resizing it with learned potentials", "space_group": "P2_1/c", "cell": {"a": 4.153, "b": 10.184, "c": 8.64, "beta": 115.41}, "sites": [["Ba", "4e", 0.0592, 0.0143, 0.2677], ["H", "4e", 0.1784, 0.7353, 0.608], ["B", "4e", 0.3025, 0.2473, 0.6037], ["O", "4e", 0.0106, 0.1785, 0.981], ["O", "4e", 0.3125, 0.1156, 0.585], ["O", "4e", 0.4622, 0.6806, 0.264]]}}, "values": {"formation_energy_eV_per_atom": -2.518, "energy_above_hull_meV_per_atom": 7, "cohesive_energy_eV_per_atom": 5.7, "band_gap_eV": 4.64, "gap_is_direct": false, "least_direct_gap_eV": 4.74, "density_g_per_cm3": 3.95, "volume_Å3_per_atom": 13.81, "magnetic_order": "none", "dimensions_of_bonding": 3, "is_polar": false, "nearest_neighbours_Å": {"H–O": 1.01, "B–O": 1.35, "Ba–O": 2.66}, "neighbours": {"Ba": "7 O at 2.66 to 2.92 Å [1 more O at 3.68 Å]", "H": "1 O at 1.01 Å, facing 1 O at 1.62 Å (O–H···O 173°)", "B": "3 O (1 at 1.35, 1 at 1.36 and 1 at 1.44 Å)", "O1": "1 H at 1.01 Å, 1 B at 1.44 Å and 2 Ba at 2.84 and 2.92 Å", "O2": "1 B at 1.35 Å and 3 Ba (1 at 2.68, 1 at 2.72 and 1 at 2.73 Å)", "O3": "1 B at 1.36 Å and 2 Ba at 2.66 and 2.73 Å"}, "shortest_distances_of_other_pairs_Å": {"Ba–B": 3.19}, "lowest_mixture_of_other_formulas": [{"formula": "Ba3B6O11(OH)2", "space_group": "Pc", "share_of_atoms": 0.571, "formation_energy_eV_per_atom": -2.697, "structure_is_from": "the Materials Project"}, {"formula": "Ba(OH)2", "space_group": "P2_1/c", "share_of_atoms": 0.298, "formation_energy_eV_per_atom": -1.939, "structure_is_from": "the Materials Project"}, {"formula": "Ba3(BO3)2", "space_group": "C2/c", "share_of_atoms": 0.131, "formation_energy_eV_per_atom": -3.026, "structure_is_from": "our own calculations"}], "energy_above_that_mixture_meV_per_atom": -3}, "notes_on_the_results": {"notes": ["Through its 7 O, Ba shares edges with 5 Ba and 1 B, and corners with 5 B. Through its 3 O, B shares an edge with 1 Ba, and corners with 5 Ba.", "The crystal lies 7 meV per atom above another structure of this formula, one from our own calculations in space group P2_1/c too but with its atoms arranged differently. That structure has a formation energy of −2.524 eV per atom and 12.2 Å³ per atom, and is listed with 24 atoms in its primitive cell. On its own mesh of k-points, that structure's gap is 5.4 eV in r²SCAN.", "The relaxed crystal is itself among the listed phases, one built by analogy with a form of CaHBO₃.", "No moments survive from a start with parallel spins.", "The band gap is indirect, from the zone-boundary point k = (0.5, 0, 0) to Γ. The least direct gap lies at Γ. Here k is in the reciprocal axes of the conventional cell."]}, "run_times": {"relaxation_and_ground_state": ["The learned potential PET-MAD, first guess at the structure, which DFT may not use (24 atoms): 12 s on 4 vCPUs (AMD EPYC).", "r²SCAN single point, 2 runs (24 atoms): 8 s (36 k-points, spin-polarised) and 9 s (120 k-points) on 16 vCPUs (AMD EPYC).", "r²SCAN relaxation (24 atoms, 36 k-points, 7 steps): 14 s on 16 vCPUs (AMD EPYC).", "r²SCAN single point with band energies, 2 runs (24 atoms, 36 k-points): 9 s (bands at 20 k-points) and 12 s (bands at 92 k-points) on 16 vCPUs (AMD EPYC).", "Together these used 15 vCPU-minutes."]}}